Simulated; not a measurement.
{"formula": "Ca3Zn4Ga4", "space_group": "Immm", "property": "orbital make-up of the electronic states", "method": {"name": "r²SCAN, with Löwdin's projections of the states", "program": "our DFT code", "known_error": "In our tests on 61 crystals, our DFT code and VASP agreed within 0.05 eV on a centre and 1 point on a share nine times in ten, but another choice of orbitals often changes a share by 10 to 60% of itself, and typically moves a centre by 0.1 eV, or by 0.3 for an early metal's d and 0.7 for a metal's p."}, "notes": ["Our DFT code projects the states on free atoms' orbitals, made orthogonal by Löwdin's method, and our own script averages over energy, so counts and shares are approximate.", "A shell's centre is the mean energy of the middle 80% of its filled states, over all its element's atoms, and its marks are the means around their 10% and 90% points. Its count includes its share of the bonds, so a formally empty shell has one too.", "In our tests against measurement (in arXiv:1505.05245 and arXiv:2007.11150), r²SCAN put the d states of Zn and Cd 1.6 to 3.2 eV too high.", "Energies are from the Fermi level, and states are counted down to −17 eV. A shell may have gaps between its marks, so its centre is a mean and needn't be a level. Weight in a distant band can pull a mark far out, and the centre too.", "Densities of states are of both spins, and are converged to about 5%, except beside narrow peaks and in dips. Those at the Fermi level are averaged over about 0.1 eV, so beside a steep edge they take in its tail.", "The rest of the states lies in shells that aren't named, such as most elements' outer s, or in no orbital, as between the atoms. Most metals' empty p shells aren't projected on, so their neighbours' counts and shares take in part of that weight.", "The empty d shell of Ca is projected on for the shares, and not for the counts.", "The d shell of Ca is wide enough to take in part of the neighbours' states, so its weight at the Fermi level can be too high."], "structure": {"cell": {"a": 3.997, "b": 4.299, "c": 26.181}, "sites": [["Ca", "2a", 0, 0, 0], ["Ca", "4j", 0.5, 0, 0.3513], ["Zn", "4i", 0, 0, 0.2526], ["Zn", "4j", 0.5, 0, 0.0962], ["Ga", "4i", 0, 0, 0.451], ["Ga", "4j", 0.5, 0, 0.1915]], "relaxed_in": "r²SCAN", "starting_structure": "a calculated one from the Alexandria database"}, "values": {"filled_shells": {"Zn 3d": {"electrons_per_atom": 10.0, "centre_eV": -7.42, "lower_mark_eV": -7.8, "upper_mark_eV": -7.1}, "Ga 4s": {"electrons_per_atom": 1.5, "centre_eV": -6.34, "lower_mark_eV": -8.6, "upper_mark_eV": -2.3}, "Ga 4p": {"electrons_per_atom": 3.3, "centre_eV": -2.19, "lower_mark_eV": -5.9, "upper_mark_eV": -0.4}}, "states_at_the_fermi_level_per_eV_per_atom": 0.4, "mean_states_per_eV_per_atom_in_ranges_from_the_fermi_level": {"−1.5 to 0 eV": 0.46, "−0.3 to 0 eV": 0.43, "0 to 0.3 eV": 0.38, "0 to 1.5 eV": 0.34}, "shares_at_the_fermi_level_percent": {"Ga 4p": 52, "Ca 3d": 28, "Ga 4s": 2, "Zn 3d": 1, "the rest": 17}, "states_at_the_fermi_level_per_eV_per_atom_of_its_element": {"Ca 3d": 0.41, "Zn 3d": 0.012, "Ga 4s": 0.026, "Ga 4p": 0.58}}, "ground_state": {"method": "r²SCAN", "program": "our DFT code", "energy_above_hull_meV_per_atom": 29, "magnetic_order": "none"}, "notes_on_the_results": {"notes": ["Within 1.5 eV of the Fermi level the density of states, per eV and atom and averaged over about 0.1 eV, is highest (0.50) at −0.75 eV. Within 1.5 eV of the Fermi level it is lowest (0.30) at +1.35 eV."]}, "run_times": {"this_property": ["Our DFT code, r²SCAN single point with density of states, 2 runs (11 atoms, 9×9×9 k-mesh, 17×17×17 k-mesh for the density of states): 65 to 81 s each on 16 vCPUs (AMD EPYC).", "Of these, the runs added for the analysis of the shells (methods run: r²SCAN) used 22 vCPU-minutes.", "Of these, the runs added for the analysis of the Fermi level (methods run: r²SCAN) used 17 vCPU-minutes.", "A calculation may also rest on runs that weren't added for it."]}}